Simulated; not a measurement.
{"formula": "Sc3PtAl3Si2", "space_group": "P-62m", "property": "electric field gradients and quadrupole couplings", "method": {"name": "r²SCAN", "program": "dft", "known_error": "These runs use's own PAW data, which differ from the ground state's."}, "notes": ["The gradients are for atoms at rest. Vzz is the tensor's principal value of largest size. A coupling is the size of eQVzz/h, for the isotope's tabulated quadrupole moment Q (Stone, IAEA, INDC(NDS)-0833, 2021).", "Spin–orbit coupling is left out, which can move the gradients at and beside Pt. In our tests it moved some heavy elements' by next to nothing, and Bi's in Bi₂Se₃ by over half.", "We haven't compared a gradient at Pt with measurement, so the known error doesn't cover it."], "caution": "Some of these results are doubtful; see the notes after them.", "values": {"sites": {"Sc": {"Vzz_1e21_V_per_m2": 0.65, "asymmetry": 0.0, "isotope": "45Sc", "quadrupole_coupling_size_MHz": 3.46, "highest_NQR_line_MHz": 0.741}, "Pt": {"Vzz_1e21_V_per_m2": -2.64, "asymmetry": 0.0, "Vzz_axis": "along c"}, "Al": {"Vzz_1e21_V_per_m2": -1.53, "asymmetry": 0.59, "isotope": "27Al", "quadrupole_coupling_size_MHz": 5.43, "highest_NQR_line_MHz": 1.54}, "Si": {"Vzz_1e21_V_per_m2": -2.51, "asymmetry": 0.0}}}, "structure": {"cell": {"a": 6.62, "c": 4.053}, "sites": [["Sc", "3f", 0.4195, 0, 0], ["Pt", "1a", 0, 0, 0], ["Al", "3g", 0.7575, 0, 0.5], ["Si", "2d", "1/3", "2/3", 0.5]], "relaxed_in": "r²SCAN", "starting_structure": "a calculated one from the Open Quantum Materials Database"}, "ground_state": {"method": "r²SCAN", "program": "dft", "energy_above_hull_meV_per_atom": 0, "magnetic_order": "none"}, "notes_on_the_results": {"notes": ["By Löwdin's projections in the DFT code, Pt's d orbitals hold 8.99 electrons, and dxy + dx²−y² − (dxz + dyz)/2 − dz² is +0.07, with z along the axis of Vzz. These counts move charge from anions to cations, so they compare only between sites with like neighbours, and to about 0.03 electron. A positive imbalance makes Vzz more positive, but uneven p orbitals, which aren't counted, often outweigh it.", "The gradient at Pt is what is left of large parts that cancel.", "At Sc, Al and Si, a coarser mesh of k-points may change the gradient by up to a quarter, or by 0.04 × 10²¹ V/m² where it is small."]}, "run_times": {"this_property": ["r²SCAN single point with electric field gradients (9 atoms, 2,940 k-points): 90 s on 4 vCPUs (Intel Xeon).", "r²SCAN single point with electric field gradients on a coarser k-mesh as a check (9 atoms, 1,600 k-points): 45 s on 4 vCPUs (Intel Xeon).", "r²SCAN single point (9 atoms, 768 k-points): 23 s on 4 vCPUs (AMD EPYC).", "Together these used 11 vCPU-minutes."]}}